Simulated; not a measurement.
{"formula": "YAlO3", "space_group": "P6_3/mmc", "property": "the gap, split-off energies, and Rashba and valley splittings of an insulator", "method": {"name": "a study of the band edges with spin–orbit coupling, starting from the crystal as relaxed in r²SCAN", "program": "dft", "settings": {"functional": "r2SCAN"}, "run_in": "r²SCAN with spin–orbit coupling", "as_run": ["The DFT code calculated the crystal again in r²SCAN with spin–orbit coupling, self-consistently and with no atom moved."], "in_general": "The DFT code finds the band edges self-consistently with spin–orbit coupling, on the ground state's structure. A Rashba or other linear coefficient is half the slope at which the spins' branches part, from where time reversal joins them. In r²SCAN, split-off energies lie typically 5% under the measurements in Carrier and Wei (arXiv:cond-mat/0403409). One giant Rashba splitting matches Sakano's photoemission (arXiv:1205.3005). The gaps are too narrow. The DFT code gives the levels and spins. Our own scripts take their differences and slopes, and take the crystal field out of a split-off energy by Hopfield's model.", "caveats": ["This hexagonal YAlO₃ follows an early report. A later study finds that compound to hold carbonate."]}, "notes": ["The DFT code calculated the crystal again in r²SCAN with spin–orbit coupling, self-consistently and with no atom moved.", "The crystal has an inversion, which with time reversal keeps every level twofold, so no band's spins are split."], "values": {"band_gap_with_spin–orbit_coupling_in_r²SCAN_in_eV": 4.37, "split-off_energy_of_the_valence_edge_in_r²SCAN_in_eV": null, "spin_splitting_at_the_valence_edge_in_r²SCAN_in_meV": 0, "linear_coefficient_of_the_valence_edge's_spin_splitting_in_r²SCAN_in_eV_Å": 0, "share_of_Rashba's_pattern_in_the_valence_edge's_spins_in_r²SCAN_in_%": 0, "share_of_the_valence_edge's_spins_on_one_axis_in_r²SCAN_in_%": null, "overall_share_of_the_valence_edge's_spins_on_one_axis_in_r²SCAN_in_%": null, "split-off_energy_of_the_conduction_edge_in_r²SCAN_in_eV": null, "spin_splitting_at_the_conduction_edge_in_r²SCAN_in_meV": 0, "linear_coefficient_of_the_conduction_edge's_spin_splitting_in_r²SCAN_in_eV_Å": 0, "share_of_Rashba's_pattern_in_the_conduction_edge's_spins_in_r²SCAN_in_%": 0, "share_of_the_conduction_edge's_spins_on_one_axis_in_r²SCAN_in_%": null, "overall_share_of_the_conduction_edge's_spins_on_one_axis_in_r²SCAN_in_%": null, "valley_splitting_of_the_valence_edge_in_r²SCAN_in_meV": 0}, "structure": {"cell": {"a": 3.456, "c": 11.365}, "sites": [["Y", "2a", 0, 0, 0], ["Al", "2c", "1/3", "2/3", 0.25], ["O", "2b", 0, 0, 0.25], ["O", "4f", "1/3", "2/3", 0.0916]], "relaxed_in": "r²SCAN", "starting_structure": "a calculated one from the Materials Project"}, "notes_on_the_results": {"notes": ["Band gap with the coupling: 4.37 eV, indirect, from K to Γ, against 4.37 eV without it.", "Without the coupling, neither edge is a threefold level that lies clear of the other bands, so no split-off energy is given."]}, "run_times": {"this_calculation": ["r²SCAN+SOC single point with band energies (10 atoms, 98 k-points, with a search for the band edges over many further k-points): 6 s on 16 vCPUs (AMD EPYC)."]}}